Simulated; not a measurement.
{"fragment": "CH2CHCH2", "formula": "C3H5", "face": "NiAl(100)", "about": "Part of a network of reactions for the thermal atomic layer deposition of NiAl on itself. The slab was cut from the crystal at rev-vdW-DF2's lattice (a = 2.881 Å), and is 8.6 Å thick, with its lowest 57% of atoms held and Al outermost. In rev-vdW-DF2 its surface energy is 26% above that of the lowest face that was tried, (110), at chemical potentials midway between those of the film's equilibria with its two neighbouring solids. In rev-vdW-DF2's tests of this slab with Cl, CO and an adatom, a finer k-mesh than the energies' moved an energy of adsorption by up to 0.02 eV (1.4%), a wider cell (where the site was the same) by 0.007 eV (0.4%), and more held layers by 0.03 eV (1.9%), where the percentages are of those energies' mean size.", "method": "Plane-wave PAW DFT. rev-vdW-DF2 made the structures and vibrations, from starts that learned potentials proposed, and r²SCAN+rVV10, optB88-vdW and RPBE are single points on those structures. optB88-vdW is close kin to rev-vdW-DF2, so their agreement shows little, and RPBE has no dispersion, so it binds large fragments too weakly. A star marks what is adsorbed. Each fragment is alone in its cell on a clean face, where a film that grows is crowded and rough. Energies are electronic, with no zero-point energy unless they say so. The slab is Al48Ni36, with its lowest 48 atoms held, in a cell of 1.00 nm² by 25 Å, with a dipole correction. Its k-mesh is 2×2 shifted for structures and 3×3 shifted for energies, which are extrapolated from a Gaussian smearing of 0.2 eV. Each energy had a search for lower electronic states. rev-vdW-DF2's also tested for a magnet, and the other methods have spin only where it found one. Free molecules and solids were relaxed in rev-vdW-DF2 too, in cells and meshes of their own, and each method has one cutoff for them and the slab. Atoms count as bonded within 1.22 times the sum of their covalent radii plus 0.1 Å, and hollows of different stacking aren't told apart. Wavenumbers are with the slab held still, so by the reduced mass the stretch of a bond to one of its atoms is too low, by up to about half where that atom is much the lighter.", "search": "The learned potential PET-MAD relaxed 112 starts, which were made by docking it at random sites. It then tried 64 changes to the lowest. Another learned potential relaxed 144 more starts. DFT relaxed 3 of the proposed structures.", "known_errors": ["Against 9 binding energies of H, O and small molecules on Ru, Rh and Ir, derived from measurements, the mean absolute error was 0.33 eV (29% of the mean size) in rev-vdW-DF2, 0.49 (43%) in r²SCAN+rVV10, 0.33 (29%) in optB88-vdW and 0.29 (25%) in RPBE. In rev-vdW-DF2, all of them were too strong. RPBE's error is mostly that of NH₃ and two alkanes, which it binds too weakly or not at all. In rev-vdW-DF2, 7 differences between them of over 0.2 eV (0.61 on average) were 25% off, and 100% had the right sign. So rev-vdW-DF2 missed our pass mark (0.2 eV and 25%, with differences under 50% off and 85% right in sign). Trends between faces are barely tested. No measured case had a halogen, a precursor or a large ligand, or was on Mo or a compound.", "A random 75 early fragments were searched again, about three times as hard and from another seed. In rev-vdW-DF2 that found a state over 0.1 eV lower (3% of a mean formation energy) in 6 of them, by at most 0.8 eV. The larger ones among them had had about 50 to 65 starts on PET-MAD, where later ones have 112."], "first_starts_that_became_something_else_on_PET-MAD": {"CH2CCH2* + H*": 2}, "formation_energy_eV": {"reaction": "3 CH4(g) → CH2CHCH2* + 3.5 H2(g)", "rev-vdW-DF2": 1.32, "r²SCAN+rVV10": 1.59, "optB88-vdW": 1.21, "RPBE": 2.3, "range": "1.09 eV, 68% of their mean size (0.38 eV without RPBE)", "signs": "agree"}, "in_rev-vdW-DF2": {"bonded": "C to 1 Al (×3)", "bonds_to_the_slab_Å": {"C1–Al(s)": [2.03], "C4–Al(s)": [2.04], "C6–Al(s)": [2.03]}, "own_bonds_Å": {"C1–H2": 1.1, "C1–H3": 1.11, "C1–C4": 1.54, "C4–H5": 1.1, "C4–C6": 1.54, "C6–H7": 1.11, "C6–H8": 1.1}, "bader_charge_e": -1.95, "bader_charges_e": {"C1": -0.65, "H2": -0.02, "H3": -0.02, "C4": -0.57, "H5": -0.01, "C6": -0.65, "H7": -0.02, "H8": -0.02}, "work_function_eV": {"clean": 4.22, "with_it": 4.31}, "largest_move_of_a_slab_atom_Å": 0.17, "poses_and_their_eV_above_it_on_the_structures_mesh": [["C to 1 Al (×3)", 0.0], ["C to 1 Al (×2)", 0.24]], "structure_Å": "C1 0.00 0.00 2.03; H2 -0.90 0.42 2.50; H3 0.31 -0.87 2.64; C4 1.10 1.08 1.96; H5 0.95 1.83 2.75; C6 2.54 0.52 2.03; H7 2.60 -0.39 2.65; H8 3.21 1.26 2.51; Al(s) -0.57 -0.50 0.15; Al(s) 0.93 1.94 0.12; Al(s) 3.27 0.27 0.15"}, "run_times": ["a search for a fragment's poses with the learned potential PET-MAD (92 atoms): 693 s on 16 vCPUs (Intel Xeon).", "relaxations with a learned potential, and not DFT (92 atoms): 26 s on one shared H100.", "rev-vdW-DF2 relaxation of a slab, 4 runs (84 to 92 atoms): 53 to 183 s each on 16 vCPUs (Intel Xeon).", "rev-vdW-DF2 single point on a slab, with a search for lower electronic states, 3 runs (84 to 92 atoms): 25 to 516 s each on 16 vCPUs (AMD EPYC, Intel Xeon).", "r²SCAN+rVV10 single point on a slab, with a search for lower electronic states, 2 runs (84 to 92 atoms): 130 to 214 s each on 16 vCPUs (AMD EPYC, Intel Xeon).", "optB88-vdW single point on a slab, with a search for lower electronic states, 2 runs (84 to 92 atoms): 37 to 41 s each on 16 vCPUs (AMD EPYC).", "RPBE single point on a slab, with a search for lower electronic states, 2 runs (84 to 92 atoms): 34 to 58 s each on 16 vCPUs (AMD EPYC, Intel Xeon).", "rev-vdW-DF2 force constants of an adsorbate by finite differences in the DFT code, 2 runs (92 atoms): 289 to 299 s each on 16 vCPUs (AMD EPYC)."]}